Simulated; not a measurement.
{"formula": "RbNaO", "space_group": "P4/nmm", "property": "orbital make-up of the electronic states", "method": {"name": "r²SCAN, with Löwdin's projections of the states", "program": "our DFT code", "known_error": "In our tests on 61 crystals, our DFT code and VASP agreed within 0.05 eV on a centre and 1 point on a share nine times in ten, but another choice of orbitals often changes a share by 10 to 60% of itself, and typically moves a centre by 0.1 eV, or by 0.3 for an early metal's d and 0.7 for a metal's p."}, "notes": ["Our DFT code projects the states on free atoms' orbitals, made orthogonal by Löwdin's method, and our own script averages over energy, so counts and shares are approximate.", "A shell's centre is the mean energy of the middle 80% of its filled states, over all its element's atoms, and its marks are the means around their 10% and 90% points. Its count includes its share of the bonds, so a formally empty shell has one too.", "What a shell has below the lowest energy that is counted, as in the 2s bands of N, O and F, is left out, so its count can be short.", "Energies are from the valence-band top, and states are counted down to −12 eV, or −17 for Rb 4p. A shell may have gaps between its marks, so its centre is a mean and needn't be a level. Weight in a distant band can pull a mark far out, and the centre too.", "The shares of the highest filled and the lowest empty state are means over any states that are degenerate with them. Those within 0.3 eV can differ, since a flatter band nearby can outweigh that state.", "These states are calculated without spin–orbit coupling, which would split Rb 4p.", "The remaining notes are on the crystal's structure and ground state.", "The gap in r²SCAN is typically 20 to 30% too narrow, by our tests."], "caution": "Some of these results are doubtful; see the notes after them.", "structure": {"origin_choice": 2, "cell": {"a": 4.05, "c": 6.498}, "sites": [["Rb", "2c", 0.25, 0.25, 0.357], ["Na", "2a", 0.75, 0.25, 0], ["O", "2c", 0.25, 0.25, 0.8063]], "relaxed_in": "r²SCAN", "starting_structure": "a calculated one from the Materials Project"}, "values": {"filled_shells": {"Rb 4p": {"electrons_per_atom": 5.9, "centre_eV": -11.14, "lower_mark_eV": -11.7, "upper_mark_eV": -10.7}, "O 2p": {"electrons_per_atom": 5.4, "centre_eV": -0.46, "lower_mark_eV": -1.0, "upper_mark_eV": -0.2}}, "shares_within_0.3_eV_of_the_valence_band_top_percent": {"O 2p": 95, "the rest": 5}, "shares_within_0.3_eV_of_the_conduction_band_bottom_percent": {"O 2p": 3, "the rest": 97}, "shares_of_the_highest_filled_state_percent": {"O 2p": 97, "the rest": 3}, "shares_of_the_lowest_empty_state_percent": {"the rest": 100}}, "ground_state": {"method": "r²SCAN", "program": "our DFT code", "energy_above_hull_meV_per_atom": 0, "magnetic_order": "none"}, "notes_on_the_results": {"notes": ["The highest energy at which Rb 4p holds most of the states is −10.67 eV, and the next band begins 9.40 eV above that.", "The rest of the states lies in shells that aren't named, such as most elements' outer s, or in no orbital, as between the atoms. At the conduction-band bottom it is so large that the named shells are a poor description. Most metals' empty p shells aren't projected on, so their neighbours' counts and shares take in part of that weight.", "The remaining notes are on the crystal's structure and ground state.", "Learned potentials relaxed some other structures of this formula and put them higher, and DFT didn't calculate them, so one may still be lower."]}, "run_times": {"this_property": ["Our DFT code, r²SCAN single point with density of states (6 atoms, 144 k-points, 1,764-point k-mesh for the density of states): 14 s on 4 vCPUs (AMD EPYC)."]}}